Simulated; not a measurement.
{"what": "The passage of one W atom through monolayer 1T-PtSe₂ with one Pt vacancy.", "series": ["Metals through monolayer 1T-PtSe₂ with one Pt vacancy (the metal changes)", "W through openings in monolayer 1T-PtSe₂ (the opening changes)", "W through sheets with one metal vacancy (the sheet changes)"], "method": "Plane-wave PAW DFT in our DFT code, with a smooth cutoff about 570 eV, Gaussian smearing of 0.01 eV, a dipole correction and a search for lower electronic states at each minimum and top. Structures, and every value that names no other method, are from r²SCAN+rVV10 on Γ alone, at its own lattice constant. The values of HSE06+rVV10, rev-vdW-DF2, RPBE are single points at those structures, and not their own minima or saddles. HSE06's rVV10 has our DFT code's own fitted damping. RPBE has no dispersion. Each value under energies includes the change that r²SCAN+rVV10 gave on a Γ-centred 3×3 k-mesh. The periodic cell is neutral, with one guest, and the sheet free-standing, with no substrate, metal film or field. Energies are static, with no zero-point or thermal terms, and with collinear spin and no spin–orbit coupling.", "search": "The learned potential PET-MAD-S 1.6 proposed the structures: it dropped the atom on up to ten spots of each face (or of one, where they're alike) and put it at 16 random places in the sheet, all within 2.7 Å of the defect's middle, and relaxed 6 ways through, of which 1 had its minima relaxed in DFT. The minima and tops given here were then relaxed in r²SCAN+rVV10, with every atom free and the cell fixed, the tops by a climbing elastic band. The atom was also dropped into the widest channel in r²SCAN+rVV10 itself. The path is the lowest over all those hops, which may be joined through copies by symmetry. Hops that looked far lower than the highest weren't climbed. No path was tried on which the atom stays behind in place of one of the sheet's, so a lower route may exist. In the empty opening one Se has moved into the Pt site. If no minimum had that Se back and the guest on that site, one was started so.", "lab_check": "The barriers are unchecked, as we found no measured one for a metal's passage through a known opening. Against related measurements, mostly on supported sheets or bulk crystals, r²SCAN+rVV10 missed two of our marks. Taking a top under the free atom's energy plus 0.3 eV as passable, it gave 4 of 5 reported outcomes (3 of them inferred with DFT's help), but not the only one that was blocked, Au at bilayer silica. For K on graphene it gave a binding 46% (0.46 eV) stronger, and a height just over 7% lower, than those on graphite, against marks of 25% and 7%. It met our marks on 6 bond lengths in graphene's holes (1.2% off on average; 4 are EXAFS fits of N-doped carbon powders) and on adatoms' sites and magnetism (5 of 6 right, but not Co's site).", "known_errors": "The search can miss a lower path or minimum. A second one, with other random starts and twice the effort, moved 5 of 58 random cases' barriers by over 0.1 eV: one down by 0.4 eV (53%), and four up by 8 to 14%. Another learned potential led DFT to a barrier over 0.1 eV lower in 2 of 27 (by 4 to 5%), and to such a deeper minimum in 1 of 28 (by 7% of its binding). Cells about twice as large moved 10 barriers by 0.05 eV on average (1.5% of their mean, but 45% of the smallest), and their binding energies by up to 7%, though the cases that depend most on the k-mesh weren't among them. In 4 cases VASP, on the same structures, differed by up to 0.02 eV in the barrier (at most 8%) and up to 0.13 eV in the binding energy (29% of that one).", "definitions": "A minimum counts if the guest has pulled none of the sheet's atoms from its place and lies within 3.5 Å of the defect's axis, or else only where no other was found. A landing is the lowest such one that an atom dropped from that side relaxed into, which can lie within the sheet, or at which the proposed paths stopped at over 1.8 Å from the middle on that side, if the way from there has the same top. A barrier is the path's top over that landing, so it leaves out the energy to get away again afterwards. The binding energy is the free atom's and the empty sheet's, less that of the deepest minimum that counts, which needn't lie on the path. A height is over the sheet's middle plane, as that lies about the atom. The solid metal is bcc W. Here the atoms also count as in their places if all are within 1 Å of their sites in the perfect lattice, though moves and changed bonds count from the rebuilt empty opening.", "doubts": ["Some of these results are doubtful; see the notes after them."], "empty_sheet": {"cell": "Se32Pt15", "unstrained_lattice_constant_A": 3.684, "faces_are_alike": false, "widest_straight_channel_radius_to_the_nuclei_A": 1.81, "cell_moment_muB": {"r²SCAN+rVV10": 0.0, "HSE06+rVV10": 0.0, "rev-vdW-DF2": 0.0, "RPBE": 0.0}, "highest_filled_and_lowest_empty_level_from_the_upper_vacuum_eV": {"r²SCAN+rVV10": [-5.44, -4.6], "HSE06+rVV10": [-5.63, -4.49]}, "about": "This is the lowest form that was found from starts near the plain cut. One whose atoms have hopped to other sites could be lower.", "largest_move_as_the_opening_relaxed_A": 2.25, "rebuilt": "Its lowest form that was found, which is used here, has moved one Se from a height of -1.3 to -0.2 Å."}, "free_atom_moment_muB": {"r²SCAN+rVV10": 6.0, "HSE06+rVV10": 6.0, "rev-vdW-DF2": 6.0, "RPBE": 6.0}, "outcome": "From above the atom relaxes as far as it does from below, so no barrier was found on the way in. What holds it back is the depth of its minimum. Another drop stopped further out, at a height of 0.5 Å and 4.0 eV higher in r²SCAN+rVV10, and the hop in from there wasn't climbed. The landing from below is another minimum, 2.7 eV higher in r²SCAN+rVV10, so no barrier is given from that side. From below, another drop stopped further out, at a height of -0.8 Å and 2.5 eV higher in r²SCAN+rVV10, and the hop in from there wasn't climbed.", "energies": {"barrier_from_above_eV": {"r²SCAN+rVV10": 0.0}, "binding_energy_eV": {"r²SCAN+rVV10": 10.55, "HSE06+rVV10": 10.84, "rev-vdW-DF2": 10.27, "RPBE": 9.25}, "deepest_minimum_over_the_solid_metal_eV": {"r²SCAN+rVV10": -2.19}}, "agreement": {"binding_energy": "The 4 functionals span 1.59 eV (15% of r²SCAN+rVV10's value), and agree on the sign."}, "landing_from_above": {"height_A": 0.0, "nearest_neighbours_A": {"Se": [2.48, 2.48, 2.6, 2.6, 2.68, 2.68]}, "guest_hirshfeld_moment_muB": 1.43, "guest_bader_charge_e": 1.42, "sheet_bonds_opened": ["Se–Se from 2.60 to 3.54 Å", "Se–Se from 2.61 to 5.13 Å", "Se–Se from 2.68 to 3.85 Å", "Se–Se from 2.68 to 3.66 Å", "Se–Se from 2.60 to 3.87 Å"], "sheet_bonds_made": ["Pt–Se from 3.55 to 2.53 Å", "Pt–Se from 3.55 to 2.57 Å"], "largest_move_of_a_sheet_atom_A": 2.43, "cell_moment_muB": {"r²SCAN+rVV10": 2.0, "HSE06+rVV10": 2.0, "rev-vdW-DF2": 2.0, "RPBE": 2.0}, "highest_filled_and_lowest_empty_level_from_the_upper_vacuum_eV": {"r²SCAN+rVV10": [-5.29, -4.53], "HSE06+rVV10": [-5.7, -4.36]}}, "landing_from_below": {"height_A": 0.1, "nearest_neighbours_A": {"Se": [2.47, 2.47, 2.62, 2.63, 2.63], "Pt": [2.97, 2.98]}, "guest_hirshfeld_moment_muB": 0.99, "guest_bader_charge_e": 1.31, "sheet_bonds_opened": ["Se–Se from 2.68 to 3.80 Å", "Se–Se from 2.68 to 3.79 Å"], "largest_move_of_a_sheet_atom_A": 2.63, "cell_moment_muB": {"r²SCAN+rVV10": 2.0, "HSE06+rVV10": 2.0, "rev-vdW-DF2": 2.0, "RPBE": 2.0}, "highest_filled_and_lowest_empty_level_from_the_upper_vacuum_eV": {"r²SCAN+rVV10": [-5.19, -4.77], "HSE06+rVV10": [-5.51, -4.67]}}, "structures": {"about": "Cartesian positions in Å, from r²SCAN+rVV10, of the guest and of 24 of the sheet's atoms about its way.", "cell": [[14.737, 0.0, 0.0], [-7.368, 12.763, 0.0], [0.0, 0.0, 17.0]], "empty": ["Se 1.89 -1.15 1.36", "Se 0.00 -0.21 -0.15", "Pt -1.84 3.14 -0.05", "Se 0.00 2.02 1.21", "Se -1.96 1.08 -1.46", "Se -3.68 4.21 -1.35", "Pt 1.82 -3.24 0.06", "Se 1.82 -5.30 -1.30", "Pt 3.67 -0.04 -0.03", "Se 3.62 -2.17 -1.35", "Pt 1.84 3.14 -0.05", "Se 3.67 2.09 1.30", "Se 1.96 1.08 -1.46", "Se 0.00 4.22 -1.39", "Se -5.50 -1.11 1.29", "Se -3.75 -4.32 1.33", "Pt -3.67 -0.04 -0.03", "Se -1.89 -1.15 1.36", "Se -3.62 -2.17 -1.35", "Se -3.67 2.09 1.30", "Se -5.51 1.01 -1.34", "Pt -1.82 -3.24 0.06", "Se 0.00 -4.28 1.34", "Se -1.82 -5.30 -1.30"], "landing_from_above": ["W -0.16 -0.28 0.00", "Se 1.86 -1.15 1.38", "Se 0.11 -2.22 -1.51", "Pt -1.84 3.16 -0.01", "Se 0.00 2.06 1.30", "Se -1.92 1.04 -1.38", "Se -3.68 4.24 -1.33", "Pt 1.89 -3.23 -0.03", "Se 1.87 -5.35 -1.35", "Pt 3.65 -0.01 0.01", "Se 3.71 -2.14 -1.33", "Pt 1.83 3.17 0.00", "Se 3.67 2.12 1.33", "Se 1.78 1.03 -1.30", "Se 0.00 4.24 -1.33", "Se -5.57 -1.06 1.35", "Se -3.61 -4.19 1.30", "Pt -3.74 0.02 0.03", "Se -1.98 -1.01 1.51", "Se -3.68 -2.09 -1.32", "Se -3.71 2.15 1.33", "Se -5.56 1.07 -1.33", "Pt -1.78 -3.08 0.00", "Se 0.03 -4.23 1.32", "Se -1.82 -5.22 -1.30"], "landing_from_below": ["W 0.00 -0.85 0.18", "Se 2.05 -1.34 1.46", "Se 0.01 0.61 2.35", "Pt -1.82 3.15 -0.01", "Se 0.00 2.79 1.63", "Se -1.60 0.81 -1.09", "Se -3.67 4.12 -1.45", "Pt 1.78 -3.22 -0.07", "Se 1.79 -5.32 -1.48", "Pt 3.67 -0.08 0.00", "Se 3.60 -2.15 -1.42", "Pt 1.82 3.15 -0.01", "Se 3.68 2.08 1.30", "Se 1.60 0.81 -1.09", "Se 0.00 4.17 -1.41", "Se -5.56 -1.15 1.21", "Se -3.77 -4.38 1.19", "Pt -3.68 -0.08 0.00", "Se -2.05 -1.33 1.46", "Se -3.61 -2.15 -1.42", "Se -3.68 2.08 1.29", "Se -5.47 0.99 -1.40", "Pt -1.78 -3.22 -0.07", "Se 0.00 -4.33 1.22", "Se -1.79 -5.32 -1.48"]}, "notes_on_the_results": {"doubts": ["The finer k-mesh moved r²SCAN+rVV10's binding energy from 10.20 to 10.55 eV, so it probably depends on the cell's size too."]}, "run_times": ["relaxation with r²SCAN+rVV10 in our DFT code (3 atoms): 9 s on 8 vCPUs (AMD EPYC).", "starting structures, relaxed by the learned potential PET-MAD-S 1.6 (47 atoms): 36 s on 4 vCPUs (AMD EPYC).", "r²SCAN+rVV10 relaxations in our DFT code, with searches for lower electronic states, 35 runs (47 to 48 atoms): 65 to 1,126 s each on 16 vCPUs (AMD EPYC, Intel Xeon, Intel Xeon 6975P-C).", "a search for resting places and paths, by the learned potential PET-MAD-S 1.6 (48 atoms): 346 s on 8 vCPUs (Intel Xeon).", "single points in our DFT code, with searches for lower electronic states, by r²SCAN+rVV10, rev-vdW-DF2, RPBE, 4 runs (1 to 48 atoms): 76 to 674 s each on 16 vCPUs (AMD EPYC, Intel Xeon).", "HSE06+rVV10 single point in our DFT code, started from r²SCAN+rVV10's, with searches for lower electronic states (48 atoms): 46 s on one H100.", "HSE06+rVV10 single point in our DFT code, started from r²SCAN+rVV10's, with searches for lower electronic states, 3 runs (1 to 48 atoms): 13 to 75 s each on one H200.", "r²SCAN+rVV10 relaxation of the solid metal in our DFT code (1 atoms): 15 s on 8 vCPUs (AMD EPYC)."]}